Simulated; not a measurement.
{"formula": "Bi2Pd3O8", "space_group": "C2/m", "property": "band gap", "method": {"name": "HSE06, without phonons or spin–orbit coupling", "program": "dft", "known_error": "In our one test on a magnet of a 4d or 5d metal HSE06's gap was about 2 eV wider than the measured one, and in 44 magnetic insulators of 3d metals it missed by 0.7 eV on average."}, "notes": ["Whether the gap is direct is judged in the zone of the magnetic cell, which is twice as large as the crystal's primitive cell and folds its bands.", "Spin–orbit coupling, which is left out, may change this gap.", "The remaining notes are on the crystal's structure and ground state.", "r²SCAN can choose the wrong magnetic order, or give one to a crystal that really has none."], "caution": "Some of these results are doubtful; see the notes after them.", "values": {"band_gap_eV": 1.19, "gap_type": "indirect", "least_direct_gap_eV": 1.55, "band_gap_with_spin_orbit_eV": null}, "structure": {"cell": {"a": 11.359, "b": 6.097, "c": 5.574, "beta": 111.67}, "sites": [["Bi", "4i", 0.2842, 0, 0.843], ["Pd", "2a", 0, 0, 0], ["Pd", "4h", 0, 0.2518, 0.5], ["O", "4i", 0.0965, 0, 0.4199], ["O", "4i", 0.4051, 0, 0.5766], ["O", "8j", 0.1201, 0.2318, 0.8714]], "relaxed_in": "r²SCAN", "starting_structure": "a calculated one from the Alexandria database"}, "ground_state": {"method": "r²SCAN", "program": "dft", "energy_above_hull_meV_per_atom": 110, "band_gap_eV": 0.3, "band_gap_with_spin_orbit_eV": 0.23, "magnetic_order": "antiferromagnetic"}, "notes_on_the_results": {"notes": ["HSE06 can hold up moments and open a false gap in a compound of a 4d or 5d metal that is really a metal, as many ruthenates and molybdates are.", "HSE06 with spin–orbit coupling isn't set up here for magnets. The change that the coupling makes in r²SCAN would leave a gap of 1.13 eV, but what it does to this partly filled shell there needn't hold in HSE06.", "The remaining notes are on the crystal's structure and ground state.", "The ground state's band edges weren't searched for again with spin–orbit coupling, so its gap with that may be too wide."]}, "run_times": {"this_property": ["HSE06 single point with band energies (26 atoms, 24 k-points, bands at 6 k-points, spin-polarised): 61 s on 16 vCPUs (AMD EPYC)."]}}